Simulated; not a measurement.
{"formula": "C7H5FeNO5", "space_group": "P2_1/c", "property": "magnetocrystalline anisotropy and orbital moments", "method": {"name": "r²SCAN with spin–orbit coupling, by second variation with a local stand-in for r²SCAN's exchange–correlation kernel in the spins' response", "program": "dft", "known_error": "On insulators with first-row d³ or high-spin d⁵ ions in our tests, it missed the measured anisotropy by up to 0.35 meV per magnetic atom."}, "notes": ["Orbital moments are means over a site's atoms, within atomic spheres, in second variation, and positive where parallel to the atom's spin.", "The anisotropy field is 2K/M, the magnetic hardness is √(K/μ₀M²), and the bound on the energy product is for a coercivity as large as that field.", "None of the insulators with first-row d³ or high-spin d⁵ ions that we set against measurement had a measured anisotropy over 0.3 meV per magnetic atom. Where the calculated one was larger, PBE and r²SCAN have differed by as much as a factor of two or three.", "The finest k-mesh has 192 points, with 378 empty bands and a smearing of 0.05 eV.", "The anisotropy is for 0 K, and includes the dipolar energy. We haven't tested the orbital moments against measurements.", "An element's sites are numbered as they come in the structure.", "The remaining notes are on the crystal's structure and ground state.", "Without a U, the gap in r²SCAN+rVV10 of a compound with moments on an open d shell can be several times too narrow.", "r²SCAN+rVV10 can choose the wrong magnetic order, or give one to a crystal that really has none."], "caution": "The crystal's structure or ground state is in some doubt; see the notes after the results.", "values": {"anisotropy_constant_MJ_per_m3": 0.33, "anisotropy_energy_meV_per_magnetic_atom": 0.37, "easy_axis": "[1 0 0.52]", "hard_axis": "[−0.43 0 1]", "direction_is_clear_of_the_known_error": true, "anisotropy_field_T": 3.2, "magnetic_hardness_parameter": 2.5, "bound_on_the_energy_product_kJ_per_m3": 13, "spin_magnetisation_T": 0.26, "orbital_moments_μB": {"spins along [1 0 0.52]": {"Fe": 0.046}, "spins along b": {"Fe": 0.037}}}, "structure": {"cell": {"a": 8.42, "b": 10.546, "c": 8.175, "beta": 94.33}, "sites": [["N", "4e", 0.1429, 0.0659, 0.2974], ["H", "4e", 0.0119, 0.738, 0.9075], ["H", "4e", 0.0195, 0.5356, 0.6141], ["H", "4e", 0.2655, 0.6868, 0.0806], ["H", "4e", 0.4494, 0.6399, 0.8538], ["H", "4e", 0.4831, 0.663, 0.6742], ["Fe", "4e", 0.3662, 0.0778, 0.1996], ["C", "4e", 0.0116, 0.6816, 0.018], ["C", "4e", 0.0082, 0.0289, 0.2154], ["C", "4e", 0.1333, 0.1409, 0.4301], ["C", "4e", 0.1408, 0.5732, 0.2484], ["C", "4e", 0.1507, 0.6515, 0.1112], ["C", "4e", 0.2818, 0.5445, 0.3631], ["C", "4e", 0.2891, 0.1782, 0.5129], ["O", "4e", 0.2642, 0.0374, 0.9729], ["O", "4e", 0.2918, 0.2339, 0.6488], ["O", "4e", 0.4073, 0.6074, 0.3477], ["O", "4e", 0.4127, 0.6169, 0.7416], ["O", "4e", 0.4133, 0.1486, 0.4408]], "relaxed_in": "r²SCAN+rVV10", "starting_structure": "a measured one from the Crystallography Open Database"}, "ground_state": {"method": "r²SCAN+rVV10", "program": "dft", "energy_above_hull_meV_per_atom": 179, "magnetic_order": "ferromagnetic"}, "notes_on_the_results": {"notes": ["Spin–orbit coupling is added to the collinear state by second variation. In r²SCAN the spin moments within atomic spheres are Fe 3.51, O1 0.04, O3 0.04, O5 0.05 μB. Without spin–orbit coupling, and on a rough k-mesh, the gap is about 0.3 eV.", "The easiest direction is [1 0 0.52]. Spins along b cost 0.372 meV per magnetic atom more, and along [−0.43 0 1], the hardest, 0.619. The barrier between the first two is K = 0.329 MJ/m³.", "In meV per magnetic atom, the energy along b less that along [1 0 0.52] is made of +0.379 from spin–orbit coupling in second variation and −0.007 from the dipolar fields of every atom's moment, an anion's too (without a sample's shape). Half the change in each element's spin–orbit energy is N +0.000, H +0.000, Fe +0.386, C +0.000, O −0.012. That splits what two elements cause together equally between them, and would add up to the first part if second order were exact.", "The remaining notes are on the crystal's structure and ground state.", "Its volume ends 10% smaller than in the measured structure from which it began."]}, "run_times": {"this_property": ["r²SCAN single point with force-theorem magnetic anisotropy, 2 runs (76 atoms, 24 k-points, spin-polarised): 3.8 min and 14 min (192-point k-mesh for the non-self-consistent bands) on 16 vCPUs (AMD EPYC).", "pymatgen, Ewald sums of magnetic dipoles: 1 s on 4 vCPUs (AMD EPYC).", "Together these used 4.8 vCPU-hours."]}}